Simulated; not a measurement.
{"formula": "AgScV2O7", "space_group": "C2", "property": "Seebeck coefficient against doping and temperature", "of": {"carriers": "holes"}, "method": {"name": "Boltzmann equation at a constant relaxation time, on HSE06's bands with spin–orbit coupling, as our own script fitted them to its levels and r²SCAN's", "program": "The DFT code and BoltzTraP2 26.3.1", "known_error": "In our only tests with gaps over 1 eV in r²SCAN, on three oxides and TiCoSb, whose gaps reach 2.2 eV, it fell short of all 14 measured coefficients, typically by a third."}, "notes": ["BoltzTraP2 interpolated the bands from 208 k-points that symmetry leaves distinct, and misses further points near the edges by about 1 meV.", "Each mass is that of one parabolic band with as many holes and the same conductivity or Seebeck coefficient.", "The values without an axis are for grains of all orientations side by side. In so low a symmetry the axes are the conductivity's principal ones, which are found anew at each doping and temperature.", "While one sign of carrier conducts, the coefficient depends on how the relaxation time changes with energy, and not on its length. The second set of values has scattering in proportion to the density of states, which in doped crystals missed measurements by more, nearly always falling short, and sometimes had the wrong sign.", "The highest power factor is sought among the dopings of 10¹⁷ to 10²¹ per cm³ that give the coefficient the carriers' own sign, and leave the Fermi level within 0.5 eV of the gap.", "Doping only moves the Fermi level in the static crystal's bands, which is crude at 10²¹ per cm³. Phonon drag and polarons are left out, and whether the crystal can be so doped or so heated isn't calculated.", "The remaining notes are on the crystal's structure and ground state.", "r²SCAN puts Cu's and Ag's filled d levels too high, so such a compound's gap is typically 0.8 to 1.5 eV too narrow, and can close."], "structure": {"cell": {"a": 7.296, "b": 8.554, "c": 4.951, "beta": 103.48}, "sites": [["Ag", "2a", 0, 0, 0], ["Sc", "2a", 0, 0.6077, 0], ["V", "4c", 0.2082, 0.2661, 0.4141], ["O", "2b", 0, 0.1931, 0.5], ["O", "4c", 0.1252, 0.7846, 0.2859], ["O", "4c", 0.1613, 0.4393, 0.2528], ["O", "4c", 0.2239, 0.635, 0.8028]], "relaxed_in": "r²SCAN", "starting_structure": "a calculated one from the Open Quantum Materials Database"}, "values": {"net_doping_per_cm3": [1e+18, 1e+19, 1e+20, 1e+21], "seebeck_coefficient_microvolt_per_K": {"300 K": [622, 424, 233, 81], "600 K": [715, 517, 320, 134], "900 K": [756, 558, 359, 163]}, "seebeck_coefficient_with_scattering_by_density_of_states_microvolt_per_K": {"300 K": [559, 362, 172, 15], "600 K": [651, 453, 256, 69], "900 K": [703, 505, 307, 110]}, "seebeck_coefficient_by_axis_microvolt_per_K": {"best conducting": {"300 K": [626, 428, 237, 87], "600 K": [720, 522, 325, 140], "900 K": [760, 562, 364, 167]}, "second": {"300 K": [619, 421, 229, 80], "600 K": [713, 514, 318, 133], "900 K": [754, 556, 358, 162]}, "third": {"300 K": [616, 418, 226, 66], "600 K": [702, 504, 306, 118], "900 K": [744, 545, 347, 150]}}, "conductivity_over_relaxation_time_1e18_per_ohm_m_s": {"300 K": [0.0099, 0.098, 0.95, 7.1], "600 K": [0.0061, 0.06, 0.59, 4.5], "900 K": [0.0037, 0.037, 0.36, 3.0]}, "conductivity_over_relaxation_time_by_axis_1e18_per_ohm_m_s": {"best conducting": {"300 K": [0.016, 0.16, 1.6, 12], "600 K": [0.01, 0.1, 1.0, 8.0], "900 K": [0.0065, 0.065, 0.64, 5.3]}, "second": {"300 K": [0.0075, 0.075, 0.72, 5.1], "600 K": [0.0045, 0.045, 0.43, 3.3], "900 K": [0.0027, 0.027, 0.27, 2.2]}, "third": {"300 K": [0.0059, 0.059, 0.56, 3.8], "600 K": [0.0033, 0.033, 0.32, 2.3], "900 K": [0.0019, 0.019, 0.19, 1.5]}}, "fermi_level_below_the_valence_band_top_eV": {"300 K": [-0.12, -0.06, 0.0, 0.1], "600 K": [-0.32, -0.2, -0.08, 0.06], "900 K": [-0.55, -0.37, -0.19, 0.0]}, "conductivity_mass_in_electron_masses": {"300 K": [2.9, 2.9, 3.0, 4.0], "600 K": [4.6, 4.7, 4.8, 6.2], "900 K": [7.6, 7.6, 7.8, 9.4]}, "seebeck_mass_in_electron_masses": {"300 K": [2.7, 2.7, 2.7, 2.8], "600 K": [2.8, 2.8, 2.8, 2.6], "900 K": [2.5, 2.5, 2.5, 2.3]}, "highest_power_factor_over_relaxation_time_1e10_W_per_m_K2_s": {"300 K": 6.1, "600 K": 9.2, "900 K": 8.3}, "doping_at_that_power_factor_per_cm3": {"300 K": 3e+20, "600 K": 5e+20, "900 K": 7e+20}, "seebeck_coefficient_at_that_power_factor_microvolt_per_K": {"300 K": 150, "600 K": 185, "900 K": 195}, "gap_of_these_bands_eV": 3.27}, "ground_state": {"method": "r²SCAN", "program": "dft", "energy_above_hull_meV_per_atom": 0, "magnetic_order": "none"}, "notes_on_the_results": {"notes": ["The bands are r²SCAN's, corrected by a fit to HSE06's own levels at 52 k-points. Near the edges the fit misses a point that is left out of it by about 3 meV, on average.", "The bands have a gap of 3.27 eV, against a gap of 2.07 eV in r²SCAN with spin–orbit coupling.", "Within 0.3 eV of their top, the valence bands have maxima at the zone-boundary point k = (0, 0, 0.5) (one valley) and at the zone-boundary point k = (0, 1, 0) (one valley, in one spin–orbit branch, 0.19 eV lower). Here k is in the reciprocal axes of the conventional cell. Valleys with a barrier of under 15 meV between them count as one. Where the coupling parts the spins, a valley that is named for a point may lie beside it."]}, "run_times": {"this_property": ["r²SCAN+SOC single point with band energies, 5 runs (11 atoms, 60 k-points): from 21 s (bands at 13 k-points) to 43 s (bands at 79 k-points) on 16 vCPUs (Intel Xeon), summing to 2.5 min.", "Gaussian-process model of a hybrid's correction to the bands, 3 runs: 2 to 3 s each on 4 vCPUs (AMD EPYC), summing to 7 s.", "HSE06+SOC single point with band energies, 2 runs (11 atoms, 24 k-points, light settings): 2.9 min (bands at 18 k-points) and 3.9 min (bands at 23 k-points) on 16 vCPUs (Intel Xeon).", "BoltzTraP2, band interpolation and Boltzmann transport (11 atoms, 18 bands, 208 irreducible k-points): 7 s on 4 vCPUs (AMD EPYC).", "BoltzTraP2, band interpolation and search for valleys (11 atoms, 18 bands, 208 irreducible k-points): 3 s on 4 vCPUs (AMD EPYC).", "Together these used 2.5 vCPU-hours."]}}